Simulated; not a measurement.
{"formula": "K4CeHo3O8", "space_group": "R-3m", "property": "refractive index and optical absorption", "method": {"name": "r²SCAN+U by independent particles, moved to HSE06's gap, without excitons, local fields, phonons or spin–orbit coupling", "program": "our DFT code", "known_error": "We have no test on magnets or with 4f electrons held in the core, and in our tests on 54 other crystals with direct gaps over 1.2 eV, it missed the refractive index measured below the gap by 3% on average."}, "notes": ["Spin–orbit coupling, which is left out, splits a partly filled f shell, and may change the gap and this spectrum markedly.", "The onsets share the error of HSE06's gap. We have no test on such magnets, and in our tests on 44 magnetic insulators of 3d metals HSE06 missed the measured gap by 0.7 eV on average.", "The remaining notes are on the crystal's structure and ground state.", "Ho is calculated as trivalent, with its 4f electrons held in the core, so their moment and levels are left out. Its PAW file is pslibrary's, regenerated with an added f projector that was set by agreement with VASP.", "In our tests on UO₂, CeO₂ and CeF₃, the gap in r²SCAN+U was about 1 to 3 eV too narrow (against the measured gaps in Chen and Kaltsoyannis, J. Phys. Chem. C 126, 11426, 2022; Lukens et al., Chemical Science, 2023; and Itoh et al., Journal of Luminescence, 2009).", "r²SCAN+U can choose the wrong magnetic order, or give one to a crystal that really has none."], "caution": "The crystal's structure or ground state is in some doubt; see the notes after the results.", "values": {"refractive_index_at_long_wavelengths": 1.8, "electronic_permittivity": 3.24, "refractive_index_at_589_nm": 1.83, "refractive_index_at_589_nm_by_polarisation": {"across c": 1.86, "along c": 1.78}, "birefringence_at_long_wavelengths": 0.071, "birefringence_at_589_nm": 0.071, "abbe_number": null, "onset_of_direct_absorption_at_1_per_μm_eV": 3.24, "onset_above_band_gap_eV": 0.69, "onset_of_direct_absorption_at_10_per_μm_eV": 6.32, "direct_absorption_at_589_nm_per_μm": 0, "efficiency_of_an_ideal_solar_cell_0.5_μm_thick_by_direct_absorption_percent": 5.2}, "structure": {"cell": {"a": 6.975, "c": 18.583}, "sites": [["K", "3a", 0, 0, 0], ["K", "9e", 0.5, 0, 0], ["Ce", "3b", 0, 0, 0.5], ["Ho", "9d", 0.5, 0, 0.5], ["O", "6c", 0, 0, 0.2285], ["O", "18h", 0.1606, 0.8394, 0.1043]], "relaxed_in": "r²SCAN+U (U = 1 eV on Ce)", "starting_structure": "a calculated one from the Alexandria database"}, "ground_state": {"method": "r²SCAN+U", "program": "our DFT code", "energy_above_hull_meV_per_atom": 12, "magnetic_order_without_the_4f_moments_of_Ho": "ferromagnetic", "kind_of_order_is_decided_in_this_method": false}, "notes_on_the_results": {"notes": ["Every transition is moved up by 1.47 eV, which makes the least direct gap 2.55 eV, as in HSE06. That is also its band gap. The calculated cell is nearly 4 copies of a smaller one, whose bands it folds together, so the least direct gap here may be an indirect gap of that smaller cell.", "The transition across r²SCAN+U's least direct gap, at Γ in this cell's folded zone, is weak: its Kane energy 2|p|²/m is 0.04 eV, as a mean over polarisations (0.00 across c and 0.11 along c). No transition at that point up to 3.0 eV higher has a mean Kane energy of 1 eV.", "Direct absorption that is under 1 per μm, but can still matter in a thick piece, begins at the least direct gap of 2.55 eV.", "Some polarisation reaches 1 per μm at 2.82 eV, and at 3.48 eV all of them do, a spread of 0.66 eV. By axis, it is first reached at 3.48 eV across c and 2.82 eV along c.", "Up to 10 eV, the mean ε₂, smoothed by 0.1 eV, has peaks of 3.0 at 8.0 eV and 3.0 at 8.7 eV.", "The mean index rises by 0.0341 from 656 to 486 nm, for an Abbe number of 24.4, which doesn't count, since the crystal absorbs at or near those wavelengths.", "Sunlight (AM1.5G) offers 5.6 mA/cm² above the band gap of 2.55 eV, of which a film 500 nm thick on a mirror, with no reflection at its front, absorbs 2.5. With only the radiative loss of a perfect absorber with that gap, a film's efficiency would be 5.2%. That is as uncertain as the absorption near the edge.", "The shift exceeds the gap that it corrects, so the strength of the absorption near the edge is uncertain. Where that absorption is strong, the index is uncertain too, even at long wavelengths. In a magnet one shift for all transitions is crude, and those within an ion's own shell, which colour many such crystals, are missing. The 4f electrons of Ho are held in the core, so every transition from or to them is missing, and the real crystal can absorb light below these onsets. r²SCAN+U misplaces the f levels of Ce, so the transitions from or to them are unreliable.", "The remaining notes are on the crystal's structure and ground state.", "The magnetic order is undecided, since the lowest states are too close to rank with confidence.", "The gap depends on the order: in r²SCAN+U and on the same k-points, another state, with opposed spins and no net moment, has a gap that is 0.07 eV wider."]}, "run_times": {"this_property": ["Our DFT code, HSE06 single point with band energies (16 atoms, 3×3×3 k-mesh, bands at 3 k-points, spin-polarised): 80 s on 16 vCPUs (AMD EPYC).", "Our DFT code, r²SCAN+U single point with independent-particle optics, 2 runs (16 atoms, 200 k-points, spin-polarised): 41 s (1 k-point for the optics, 49 empty bands) and 7.6 min (81 empty bands, k·p interpolation between the k-points) on 16 vCPUs (Intel Xeon).", "Together these used 2.6 vCPU-hours."]}}